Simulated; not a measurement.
{"formula": "Au3InGaSn", "space_group": "P2_1/m", "property": "Mössbauer parameters", "of": {"nucleus": "119Sn"}, "method": {"name": "r²SCAN", "program": "dft", "known_error": "In our tests its isomer shifts missed 27 measured ones by 0.12 mm/s on average, and its splittings were typically a quarter off, and too large for tin(II)."}, "notes": ["The parameters are for atoms at rest. Velocities are for the γ ray of 23.87 keV. The splitting has the sign of eQVzz, for the excited level's tabulated quadrupole moment Q of −132 mb (Stone, IAEA, INDC(NDS)-0833, 2021).", "The isomer shift is against CaSnO₃ or SnO₂, from the density at the nucleus by a straight line that is fitted to the measured shifts of 27 sites. How well it ranks similar crystals hasn't been tested.", "Spin–orbit coupling is left out, which can move the gradients at and beside Au, In and Sn. In our tests it moved some heavy elements' by next to nothing, and Bi's in Bi₂Se₃ by over half."], "values": {"sites": {"Sn": {"isomer_shift_mm_per_s": 2.48, "quadrupole_splitting_mm_per_s": -0.08, "Vzz_1e21_V_per_m2": 0.84, "asymmetry": 0.69, "Vzz_axis": "at 49° to its shortest bond (to Au)"}}}, "structure": {"cell": {"a": 7.764, "b": 3.893, "c": 8.128, "beta": 93.91}, "sites": [["Au", "2e", 0.1071, 0.25, 0.2068], ["Au", "2e", 0.3817, 0.25, 0.9279], ["Au", "2e", 0.7465, 0.25, 0.5537], ["In", "2e", 0.4788, 0.25, 0.3004], ["Ga", "2e", 0.8316, 0.25, 1.0023], ["Sn", "2e", 0.1305, 0.25, 0.6611]], "relaxed_in": "r²SCAN", "starting_structure": "a calculated one from the Alexandria database"}, "ground_state": {"method": "r²SCAN", "program": "dft", "energy_above_hull_meV_per_atom": 33, "magnetic_order": "none"}, "notes_on_the_results": {"notes": ["At Sn, a coarser mesh of k-points changes the quadrupole splitting by 0.02 mm/s.", "By Löwdin's projections, Sn's valence shell holds 1.66 s and 2.53 p electrons, of which the p orbital along the axis of Vzz holds 0.82 electrons, and the two across it 0.85 each on average. These counts move charge from anions to cations, so they compare only between sites with like neighbours, and to about 0.03 electron. In our tests an imbalance of under 0.2 electron followed the gradient poorly. In a few test crystals an s electron was worth about +3.6 mm/s of shift, and a p electron −0.4."]}, "run_times": {"this_property": ["r²SCAN single point with electric field gradients, 2 runs (12 atoms): 16 s (378 k-points) and 31 s (784 k-points) on 16 vCPUs (AMD EPYC).", "r²SCAN single point (12 atoms, 378 k-points): 24 s on 16 vCPUs (AMD EPYC).", "Together these used 19 vCPU-minutes."]}}